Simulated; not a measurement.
{"formula": "Ba2CaF8", "space_group": "C2/m", "property": "orbital make-up of the electronic states", "method": {"name": "r²SCAN, with Löwdin's projections of the states", "program": "our DFT code", "known_error": "In our tests on 61 crystals, our DFT code and VASP agreed within 0.05 eV on a centre and 1 point on a share nine times in ten, but another choice of orbitals often changes a share by 10 to 60% of itself, and typically moves a centre by 0.1 eV, or by 0.3 for an early metal's d and 0.7 for a metal's p."}, "notes": ["Our DFT code projects the states on free atoms' orbitals, made orthogonal by Löwdin's method, and our own script averages over energy, so counts and shares are approximate.", "A shell's centre is the mean energy of the middle 80% of its filled states, over all its element's atoms, and its marks are the means around their 10% and 90% points. Its count includes its share of the bonds, so a formally empty shell has one too.", "What a shell has below the lowest energy that is counted, as in the 2s bands of N, O and F, is left out, so its count can be short.", "Energies are from the Fermi level, and states are counted down to −12 eV, or −17 for Ba 5p. A shell may have gaps between its marks, so its centre is a mean and needn't be a level. Weight in a distant band can pull a mark far out, and the centre too.", "Densities of states are of both spins, and are converged to about 5%, except beside narrow peaks and in dips. Those at the Fermi level are averaged over about 0.1 eV, so beside a steep edge they take in its tail.", "The rest of the states lies in shells that aren't named, such as most elements' outer s, or in no orbital, as between the atoms. Most metals' empty p shells aren't projected on, so their neighbours' counts and shares take in part of that weight.", "The empty d shells of Ba and Ca are projected on for the shares, and not for the counts.", "The d shells of Ba and Ca are wide enough to take in part of the neighbours' states, so their weight at the Fermi level can be too high.", "These states are calculated without spin–orbit coupling, which would split Ba 5p.", "The remaining notes are on the crystal's structure and ground state.", "The crystal's structure is within 0.1 Å of space group Immm.", "r²SCAN can give a metal moments that are too large, or that the real one lacks, and can choose the wrong order."], "caution": "The crystal's structure or ground state is in some doubt; see the notes after the results.", "values": {"filled_shells": {"Ba 5p": {"electrons_per_atom": 5.9, "centre_eV": -8.67, "lower_mark_eV": -8.8, "upper_mark_eV": -7.3}, "F 2p": {"electrons_per_atom": 5.6, "centre_eV": -1.77, "lower_mark_eV": -3.1, "upper_mark_eV": -0.8}}, "states_at_the_fermi_level_per_eV_per_atom": 0.12, "mean_states_per_eV_per_atom_in_ranges_from_the_fermi_level": {"−1.5 to 0 eV": 1.1, "−0.3 to 0 eV": 0.14, "0 to 0.3 eV": 0.12, "0 to 1.5 eV": 0.12}, "shares_at_the_fermi_level_percent": {"F 2p": 98, "Ba 5d": 1, "the rest": 1}, "states_at_the_fermi_level_per_eV_per_atom_of_its_element": {"Ba 5d": 0.004, "Ca 3d": 0.003, "F 2p": 0.16}}, "structure": {"cell": {"a": 18.562, "b": 4.295, "c": 4.681, "beta": 104.55}, "sites": [["Ba", "4i", 0.3303, 0, 0.3297], ["Ca", "2a", 0, 0, 0], ["F", "4i", 0.1083, 0, 0.3585], ["F", "4i", 0.1092, 0, 0.8649], ["F", "4i", 0.2633, 0, 0.7629], ["F", "4i", 0.4996, 0, 0.2341]], "relaxed_in": "r²SCAN", "starting_structure": "a calculated one from the Alexandria database"}, "ground_state": {"method": "r²SCAN", "program": "our DFT code", "energy_above_hull_meV_per_atom": 77, "magnetic_order": "ferromagnetic", "kind_of_order_is_decided_in_this_method": false}, "notes_on_the_results": {"notes": ["Within 1.5 eV of the Fermi level the density of states, per eV and atom and averaged over about 0.1 eV, is highest (2.56) at −1.10 eV. It stays above half of that from −1.33 to −0.68 eV. Within 1.5 eV of the Fermi level it is lowest (0.000) at the upper end of that range.", "The remaining notes are on the crystal's structure and ground state.", "The magnetic order is undecided, since the lowest states are too close to rank with confidence.", "The crystal's carriers and moments are those of holes in its anions' p bands. A functional without exact exchange spreads such holes too far, and so can a hybrid on the same symmetric structure. A real crystal would probably trap them, on single anions or in bonds between two, and not be a magnetic metal."]}, "run_times": {"this_property": ["Our DFT code, r²SCAN single point with density of states, 2 runs (11 atoms, 648 k-points, 3,840-point k-mesh for the density of states, spin-polarised): 2.1 to 2.3 min each on 16 vCPUs (AMD EPYC).", "Of these, the runs added for the analysis of the shells (methods run: r²SCAN) used 34 vCPU-minutes.", "Of these, the runs added for the analysis of the Fermi level (methods run: r²SCAN) used 36 vCPU-minutes.", "A calculation may also rest on runs that weren't added for it."]}}